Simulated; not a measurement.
{"formula": "BaRhAuBi2", "space_group": "P2_1/m", "property": "optical response and colour of a metal", "method": {"name": "r²SCAN+rVV10", "program": "dft", "known_error": "In our tests on 21 metals, its reflectance near 633 nm missed the measured one by 4 percentage points in the median, but by 19 to 28 in copper, TiN and AuAl₂, and in an earlier test by 38 in VN."}, "notes": ["The spectrum is that of independent particles, without local fields or spin–orbit coupling. The free electrons' damping isn't calculated, but taken as 0.1 eV. The transitions between bands are smeared by 0.1 eV, and their lifetimes, which would smooth peaks and dips, are left out.", "A reflectance is a flat surface's at normal incidence, and the colour is that of its mirror reflection in daylight. They and ε are means over polarisations. The film is free-standing and has that mean ε, and the sunlight is AM1.5G. The sphere is far smaller than the wavelength, and a value for a range is a mean over photon energy.", "r²SCAN+rVV10 puts the filled d bands of Au too high, so any transitions from them begin too low, in a true metal by some tenths of an eV.", "The lowest plasmon is taken as the first energy at which ε₁ rises through zero with an ε₂ under 2, or under 5 if that zero is sharp. The strongest peak of energy loss can lie far higher. Over 8 eV ε₁ often grazes zero, so the plasmon can be many eV wide, and another zero could have counted. Its energy hasn't been tested against measurement."], "values": {"unscreened_plasma_energy_of_free_electrons_eV": 4.01, "least_unscreened_plasma_energy_over_polarisations_eV": 2.89, "polarisation_of_plasmon_and_onset": "in the direction in which the crystal conducts best", "lowest_plasmon_eV": 10.87, "interband_onset_eV": null, "reflectance_percent": {"450 nm": 41, "550 nm": 48, "633 nm": 53, "650 nm": 53}, "permittivity_at_633_nm": {"ε1": -2.5, "ε2": 14}, "interband_ε2": {"0.5 eV": 61, "0.75 eV": 32, "1 eV": 24, "1.25 eV": 22, "1.5 eV": 18, "2 eV": 13, "3 eV": 8.3, "5 eV": 7.5}, "plasmonic_quality_−ε1/ε2_at_633_nm": 0.18, "colour_CIELAB": {"L*": 75, "a*": -1, "b*": 7, "C*": 7}, "sunlight_absorbed_by_an_opaque_piece_percent": 44, "daylight_through_a_10_nm_film_percent": 34, "width_of_hyperbolic_range_eV": 0.0, "absorption_of_a_small_sphere_in_water_um2_per_um3": {"400 to 700 nm": 23, "700 to 1350 nm": 7.3}, "mean_interband_ε2_from_800_to_2500_nm": 29}, "structure": {"cell": {"a": 4.943, "b": 4.915, "c": 10.831, "beta": 91.05}, "sites": [["Ba", "2e", 0.2401, 0.25, 0.2435], ["Rh", "2e", 0.2532, 0.25, 0.611], ["Au", "2e", 0.7886, 0.25, 1], ["Bi", "2e", 0.2824, 0.25, 0.857], ["Bi", "2e", 0.7492, 0.25, 0.5003]], "relaxed_in": "r²SCAN+rVV10", "starting_structure": "a calculated one from the Open Quantum Materials Database"}, "ground_state": {"method": "r²SCAN+rVV10", "program": "dft", "energy_above_hull_meV_per_atom": 56, "magnetic_order": "none"}, "notes_on_the_results": {"notes": ["The free electrons' plasma energy is 4.01 eV (4.5 along b, 4.4 along a and 2.9 perpendicular to the ab plane). The plasmon is given for light polarised in the direction in which the crystal conducts best. That polarisation's ε₁ first rises through zero at 1.74 eV, but with an ε₂ of 14 that is too damped to count as a plasmon. The lowest zero that is sharp, or has little loss, is the plasmon at 10.87 eV.", "For light polarised in the direction in which the crystal conducts best, the ε₂ of the transitions between bands is already over 1 at 0.3 eV, the lowest energy that is looked at, so no onset is given. A clear window, in which it stays under 1 just above the plasmon, is looked for only where the plasmon lies under 5 eV.", "At 633 nm, depending on the polarisation, the reflectance runs from 51 to 57%, a contrast of 6 points.", "The absorption of a small sphere of it in water has no strong, clear peak between 0.5 and 5 eV, but rises to 61 μm² per μm³ by 5 eV. The sphere's plasmon needs ε₁ near −3.5 and a small ε₂.", "From 4.46 eV to 6.04 eV, ε₁ is negative for one polarisation and positive for another, and that is the widest of several such stretches. But to count as hyperbolic it has to be larger in size than ε₂ in both, and no such range is 0.05 eV wide. Within that stretch it comes nearest at 5.16 eV, where ε is −1.6 + 7.6i along a and 0.61 + 6.2i along c."]}, "run_times": {"this_property": ["r²SCAN+rVV10 single point with independent-particle optics (10 atoms, 252 k-points, 126-point k-mesh for the optics, 171 bands, k·p interpolation between the k-points): 25 s on 16 vCPUs (AMD EPYC)."]}}